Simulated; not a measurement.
{"formula": "RuRhSb6", "space_group": "C2/m", "property": "relaxed structure and formation energy", "method": {"name": "r²SCAN+rVV10", "program": "dft"}, "notes": ["A learned potential took the relaxation's first steps, and DFT finished it. No distortion of lower symmetry was looked for, except any that an order of spins or orbitals brings, so the crystal may be unstable against one.", "The values with spin–orbit coupling rest on a further run, with no atom moved. All the others leave it out.", "The hull is built from a list of measured and predicted phases of these elements, in the same method. Most of those were relaxed by a learned potential and then loosely by DFT, which in a few left the potential's cell as it was.", "In our tests the cohesive energies of 22 transition metals missed by 0.4 eV per atom on average, and a compound carries its elements' errors in proportion.", "The states at the Fermi level are averaged over about 0.1 eV.", "A label such as Sb1 counts that element's sites, in the structure's order.", "The formation energy is relative to hcp Ru, fcc Rh and rhombohedral Sb.", "Our list of phases has no other structure of this formula, so none was compared."], "values": {"formation_energy_eV_per_atom": -0.295, "energy_above_hull_meV_per_atom": 34, "cohesive_energy_eV_per_atom": 3.96, "band_gap_eV": 0.0, "states_at_fermi_level_per_eV_per_atom": 0.43, "unenhanced_sommerfeld_coefficient_mJ_per_K2_per_mol_of_atoms": 1.02, "density_g_per_cm3": 7.77, "volume_Å3_per_atom": 24.97, "magnetic_order": "none", "formation_energy_with_spin_orbit_eV_per_atom": -0.293, "band_gap_with_spin_orbit_eV": 0.0, "states_at_fermi_level_with_spin_orbit_per_eV_per_atom": 0.41, "dimensions_of_bonding": 3, "is_polar": false, "nearest_neighbours_Å": {"Ru–Sb": 2.61, "Rh–Sb": 2.63}, "neighbours": {"Ru": "6 Sb at 2.61 Å [octahedron, angles 84 to 96°]", "Rh": "6 Sb at 2.63 Å [octahedron, angles 84 to 96°]", "Sb1": "2 Rh at 2.63 Å and 2 Sb at 2.89 and 2.95 Å", "Sb2": "2 Ru at 2.61 Å (125° apart) and 2 Sb at 2.89 and 2.95 Å", "Sb3": "1 Ru at 2.61 Å, 1 Rh at 2.63 Å and 2 Sb at 2.88 and 2.95 Å", "Sb4": "1 Ru at 2.61 Å, 1 Rh at 2.63 Å and 2 Sb at 2.88 and 2.95 Å"}, "lowest_mixture_of_other_formulas": [{"formula": "RhSb3", "space_group": "Im-3", "share_of_atoms": 0.5, "formation_energy_eV_per_atom": -0.436, "structure_is_from": "the Materials Project"}, {"formula": "RuSb2", "space_group": "Pnnm", "share_of_atoms": 0.375, "formation_energy_eV_per_atom": -0.296, "structure_is_from": "the Materials Project"}, {"formula": "Sb", "share_of_atoms": 0.125}], "energy_above_that_mixture_meV_per_atom": 34}, "structure": {"cell": {"a": 13.1, "b": 9.279, "c": 9.276, "beta": 134.88}, "sites": [["Ru", "4e", 0.25, 0.25, 0], ["Rh", "4f", 0.25, 0.25, 0.5], ["Sb", "4i", 0.157, 0, 0.5017], ["Sb", "4i", 0.161, 0, 0.8169], ["Sb", "8j", 0.0016, 0.3446, 0.6607], ["Sb", "8j", 0.1552, 0.1591, 0.1541]], "relaxed_in": "r²SCAN+rVV10", "before_relaxation": {"source": "a calculated one from the Alexandria database", "space_group": "C2/m", "cell": {"a": 13.231, "b": 9.373, "c": 9.37, "beta": 134.88}, "sites": [["Ru", "4e", 0.25, 0.25, 0], ["Rh", "4f", 0.25, 0.25, 0.5], ["Sb", "4i", 0.1562, 0, 0.5003], ["Sb", "4i", 0.1621, 0, 0.8184], ["Sb", "8j", 0.0019, 0.3439, 0.661], ["Sb", "8j", 0.1559, 0.159, 0.1545]]}}, "notes_on_the_results": {"notes": ["The relaxed crystal is itself among the listed phases, one from Alexandria.", "No lower state came from starting with parallel or opposed spins."], "on_the_method": {"known_error": "On compounds with a large volume per atom in our tests, it missed measured formation enthalpies by 0.06 eV per atom and volumes by 1.7% on average. Its competing phases and elements may have used any of our builds. Put on one zero, their energies agreed within 0.13 meV per atom in nine of ten, but about one magnetic run in fifty ended in another state."}}, "run_times": {"relaxation_and_ground_state": ["The learned potential PET-MAD, first guess at the structure, which DFT may not use (16 atoms): 9 s on 4 vCPUs (AMD EPYC).", "r²SCAN+rVV10 single point, 13 runs: from 5 s (16 atoms, 100 k-points, light settings) to 33 s (32 atoms, 50 k-points, spin-polarised, light settings) on 16 vCPUs, summing to 4.0 min.", "r²SCAN+rVV10 relaxation (16 atoms, 105 k-points, 6 steps): 15 s on 16 vCPUs (AMD EPYC).", "r²SCAN+rVV10 single point with band energies (16 atoms, 108 k-points, bands at 171 k-points): 36 s on 16 vCPUs (AMD EPYC).", "r²SCAN+rVV10 single point with density of states (16 atoms, 60 k-points, 480-point k-mesh for the density of states): 56 s on 16 vCPUs (Intel Xeon).", "r²SCAN+rVV10+SOC single point with density of states (16 atoms, 60 k-points, 480-point k-mesh for the density of states): 59 s on 16 vCPUs (AMD EPYC).", "Together these used 1.8 vCPU-hours."]}}